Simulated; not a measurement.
{"property": "adsorption energy", "adsorbate": "SiMe3(NMe2)", "adsorbate_name": "(dimethylamino)trimethylsilane", "adsorbate_formula": "C5H15NSi", "surface": "bare TiN(100)", "series": ["Adsorption of trimethylsilyl compounds, Me3SiX, on bare TiN(100), changing the group X", "Adsorption of SiMe3(NMe2) on the bare (100) faces of cubic nitrides and carbides, changing the compound", "Adsorption of SiMe3(NMe2) on the metals, nitrides and oxides that meet in selective deposition, changing the surface"], "definition": "The energy of the slab with one adsorbate, less those of the relaxed clean slab and the free adsorbate, so that a negative one means binding. It has no zero-point, thermal or spin–orbit term.", "method": "Plane-wave PAW DFT, with a dipole correction and Gaussian smearing of 0.2 eV, extrapolated to none. r²SCAN+rVV10 relaxed the slabs at a cutoff of 570 eV with a shifted 2×2 mesh, and their energies are single points with a Γ-centred 3×3 mesh. rev-vdW-DF2 and vdW-DF2 each relaxed the lowest structure and its references again, with no search of its own (so a looser form may be lower in it) and with the slab scaled to its own lattice, at 510 eV (570 for vdW-DF2). The free adsorbate is in a box, at Γ with 0.01 eV of smearing, relaxed from a conformer that the learned potential OrbMol chose. The DFT code's cutoffs are the middle of a smooth edge, and its single points have its search for lower electronic states. The slab's runs have no spin.", "slab": "The slab was cut from the bulk crystal, with 4 atomic layers. The lowest 2 are held at the bulk's places. Its cell has 52 Ti and 52 N, and one adsorbate on one side, which is 0.86 per nm².", "search": "The learned potential PET-MAD with D3 and another learned potential proposed poses from 240 starts and 72 further moves. DFT took a few steps in 10 trials, and went on to relax 5. The search was for the whole molecule, and didn't look for its reactions, whose products may lie much lower. Starts were put in contact, so a barrier may lie between the gas and a structure here.", "known_errors": "Against 5 measured energies of small molecules on RuO₂, IrO₂ and TiN, r²SCAN+rVV10 failed our check. It missed them by 0.47 eV on average (41% of their mean), mostly binding too strongly. The other methods' errors in the energies were 31% in rev-vdW-DF2, 17% in vdW-DF2 and 36% in RPBE. None of those adsorbates had Si. Against the RPA on its own structures, on Cu, Ru, Mo and TiN, r²SCAN+rVV10 bound molecules more strongly by 0.42 eV on average (44%, in 38 cases), and atoms and radicals by 0.45 eV (12%, in 17). rev-vdW-DF2 did so by 21% and 13%. In 70 random cases, two searches that were at least as thorough as this one differed by over 0.05 eV in five (by up to 1.2 eV, or about 50%), and in a sixth only one of them found a minimum with the molecule whole. So a lower structure is missed in a few per cent or more. In 25 cases, 1.3 to 2 times the area moved the energy by 0.02 eV on average (1%), and 0.19 at most. On ten metallic faces two more held layers moved CO's and O's energies by 0.06 eV on average (2%), and by 0.13 at most. ", "adsorption_energy_eV": {"r²SCAN+rVV10": -1.21, "rev-vdW-DF2": -0.98, "vdW-DF2": -0.77}, "agreement": "The 3 functionals agree on the sign. They span 0.44 eV, or 36% of r²SCAN+rVV10's value.", "log10_of_the_desorption_rate_per_s": {"about": "Only an estimate, which takes the binding energy for the barrier. Its prefactor of 1e16 per second is assumed, and could be off by two or three powers of ten. Each 0.1 eV of error in the energy is about another, and r²SCAN+rVV10 mostly binds too strongly, so the true rate is probably higher, and may lie outside the range. A reaction may come first.", "150 °C": {"r²SCAN+rVV10": 2, "range_over_the_functionals": [2, 7]}, "300 °C": {"r²SCAN+rVV10": 5, "range_over_the_functionals": [5, 9]}}, "in_r²SCAN+rVV10": {"geometry": {"about": "A bond here is a distance within 0.4 Å of the sum of two covalent radii, or 0.3 Å with H.", "binding": "Its N is bonded to 1 Ti of the surface.", "bonds_to_the_surface": {"adsorbate N (which had bonds to 2 C and 1 Si) to surface Ti (which had 5 N among its neighbours)": {"ang": [2.53], "bond_index_ICOBI": [0.22]}}, "height_of_its_lowest_N_over_the_outermost_N_and_Ti_ang": 2.54, "its_most_changed_bonds_free_and_adsorbed_ang": {"Si–N": [[1.735, 1.792]], "C–N": [[1.449, 1.475], [1.449, 1.475]]}, "angles_free_and_adsorbed_deg": {"at its bonded N": [[111.6, 120.0, 120.1], [107.1, 111.2, 111.2]]}, "largest_move_in_the_slab_but_for_H_ang": {"Ti": 0.1}, "shortest_distance_to_its_periodic_images_ang": 5.41}, "parts_of_the_energy_eV": {"straining_the_slab": 0.09, "straining_the_adsorbate": 0.29, "between_its_periodic_images_without_the_slab": 0.0, "joining_the_two_in_those_shapes": -1.59}, "rVV10's_term_within_the_whole_eV": -0.67, "bader_charges_e": {"net_on_the_adsorbate's_atoms": -0.07, "at_its_closest_bonds_before_and_after": {"adsorbate N (which had bonds to 2 C and 1 Si)": [-1.51, -1.46], "surface Ti (which had 5 N among its neighbours)": [1.84, 1.88]}}, "dipole_of_the_free_adsorbate_debye": 0.21, "work_function_clean_and_covered_eV": [2.78, 2.09], "d_band_centre_of_the_clean_site_from_the_fermi_level_eV": {"Ti": 0.83}, "structure": {"about": "In Å, from the slab's nearest atom, with z along the outward normal.", "cell_ang": [[10.77, 0.0, 0.0], [0.0, 10.77, 0.0], [0.0, 0.0, 27.0]], "adsorbate": ["Si 1.26 -1.90 3.44", "C 0.06 -0.52 3.01", "H -0.82 -0.88 2.48", "H -0.29 0.00 3.91", "H 0.55 0.24 2.39", "C 0.68 -3.63 3.02", "H 0.56 -4.24 3.92", "H 1.42 -4.15 2.40", "H -0.28 -3.64 2.49", "C 1.53 -1.84 5.30", "H 2.24 -2.60 5.65", "H 0.58 -2.03 5.80", "H 1.88 -0.86 5.64", "C 3.82 -2.60 2.97", "N 2.81 -1.59 2.60", "C 3.36 -0.27 2.97", "H 3.49 -3.60 2.70", "H 4.05 -2.58 4.04", "H 4.75 -2.38 2.44", "H 2.67 0.52 2.70", "H 4.30 -0.12 2.43", "H 3.58 -0.21 4.04"], "nearest_atoms_of_the_slab": ["Ti 0.00 0.00 0.00", "Ti 0.83 -4.14 0.00", "Ti 2.50 -1.65 0.09", "N 4.58 -1.24 0.11", "N 2.91 -3.73 0.14", "N 2.08 0.43 0.14", "Ti 4.98 -3.32 -0.02", "Ti 4.15 0.84 -0.02", "N -2.07 -0.41 0.14", "N -1.24 -4.56 0.14", "N 0.41 -2.07 0.14", "N -0.41 2.08 0.15", "N 1.25 -6.21 0.15", "Ti -1.66 -2.49 -0.03", "N 7.05 -2.90 0.15", "N 6.22 1.25 0.15", "Ti 6.64 -0.83 -0.02", "Ti 1.66 2.49 -0.02", "Ti 3.32 -5.80 -0.02", "N 3.73 2.90 0.15", "N 5.39 -5.39 0.15"]}}, "as_the_other_functionals_relaxed_it": {"rev-vdW-DF2": {"lattice_longer_by_percent": 0.1, "bond_from_its_N_to_Ti_ang": 2.56}, "vdW-DF2": {"lattice_longer_by_percent": 2.5, "binding": "Its N is near enough to the surface's Ti for a long or partial bond.", "distance_from_its_N_to_Ti_ang": 2.83}}, "orbital_levels_from_the_vacuum_eV": {"about": "An empty level within 1.2 eV of the vacuum is left out.", "r²SCAN+rVV10": {"free_adsorbate": {"highest_filled": -4.97}}}, "runs_below": "They are those on the slab with its adsorbate, and any that ran out of memory. The references' had like inputs, and are left out with their warnings. The first steps were stopped after six on purpose, which the DFT code can call a failure.", "run_times": ["relaxations with a learned potential, and not DFT, 2 runs (126 atoms): 6 to 58 s each on one shared H100.", "anneals by molecular dynamics, and relaxations with a learned potential, and not DFT (126 atoms): 53 s on one shared H100.", "search for poses with the learned potential PET-MAD-S 1.6.0 and D3 (126 atoms): 1,381 s on 16 vCPUs (AMD EPYC).", "r²SCAN+rVV10 first steps from several poses in the DFT code, 3 runs (126 atoms): 410 to 1,122 s each on 8 vCPUs (AMD EPYC).", "r²SCAN+rVV10 relaxation, 5 runs (126 atoms): 131 to 518 s each on 8 vCPUs (AMD EPYC).", "r²SCAN+rVV10 single point (126 atoms): 345 s on 16 vCPUs (AMD EPYC).", "run in the DFT code that needed more memory: 362 s on 8 vCPUs (AMD EPYC).", "rev-vdW-DF2 relaxation (126 atoms): 192 s on 8 vCPUs (AMD EPYC).", "rev-vdW-DF2 single point (126 atoms): 53 s on 16 vCPUs (AMD EPYC).", "vdW-DF2 relaxation (126 atoms): 697 s on 8 vCPUs (AMD EPYC).", "vdW-DF2 single point (126 atoms): 75 s on 16 vCPUs (AMD EPYC)."]}